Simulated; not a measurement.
{"formula": "AlAsO4", "space_group": "P3_121", "property": "point defect", "of": {"defect": "interstitial H"}, "method": {"name": "HSE06 supercell at one k-point, with the atoms held where r²SCAN left them after a search in PBEsol, and corrected for its size", "program": "VASP 6.6.1, with our DFT code for the band gap and the permittivities, and pydefect 0.10.1 for the correction", "known_error": "This sort of defect wasn't checked systematically, but donors' levels deeper than 0.1 eV were 0.3 eV from measured ones on average, and anion vacancies' 0.5 eV."}, "notes": ["Charges from +1 to −1 were calculated, in a supercell of 72 atoms whose images lie 10.1 Å apart. There, at one k-point, VASP relaxed twelve defect structures with PBEsol, and then, with r²SCAN, the best at each charge that the defect held. A relaxation stops, often at its first step in the second functional, once it is predicted to gain under 4 meV more in the first or 8 meV in the second, and that gain is counted. One that runs out of steps may have up to 50 meV left. The size correction (after Kumagai and Oba) uses a static permittivity of 4.9 to 5.0 by axis.", "Only a few of its possible places were calculated, so a lower one may have been missed. Only the nearest neighbours are listed, so longer bonds may be left out.", "The remaining notes are on the crystal's structure and ground state.", "The gap in r²SCAN is typically 20 to 30% too narrow, by our tests."], "caution": "Some of these results are doubtful; see the notes after them.", "structure": {"cell": {"a": 5.035, "c": 11.265}, "sites": [["Al", "3a", 0.4576, 0, "1/3"], ["As", "3b", 0.4557, 0, "5/6"], ["O", "6c", 0.1087, 0.7019, 0.2809], ["O", "6c", 0.1178, 0.7138, 0.7866]], "relaxed_in": "r²SCAN", "starting_structure": "a measured one from the Crystallography Open Database"}, "values": {"host_band_gap_eV": 6.28, "stable_charges": [1, -1], "further_charges_may_be_stable": true, "transition_levels": [{"charges": "+1/-1", "above_valence_band_eV": 4.32, "below_conduction_band_eV": 1.97}]}, "ground_state": {"method": "r²SCAN", "program": "our DFT code", "energy_above_hull_meV_per_atom": 0, "magnetic_order": "none"}, "notes_on_the_results": {"notes": ["VASP then ran HSE06 on four of the defect's structures and on the perfect cell, with the atoms held. Those are the states that were stable in r²SCAN or might become so, and the hybrid hasn't tested any other charge. The valence-band top is the perfect cell's highest level, moved by r²SCAN's step from its k-point to the true top, and the gap of 6.3 eV is HSE06's by our DFT code.", "As the Fermi level rises through the gap, the defect's charge goes from +1 to −1. (+1/−1) lies 4.32 eV above the valence-band top and 1.97 eV below the conduction-band bottom. It takes more than one electron at once, but there the charge 0 lies 0.03 eV higher, so near that a negative U isn't shown.", "Counting from the valence-band top, the study from r²SCAN's energies, in the same gap, has (+1/0) at 4.16 eV; (0/−1) at 4.33 eV.", "At a charge of +1, it has 1 O at 1.03 Å. At a charge of −1, it has 1 O at 0.97 Å, and one O atom has moved 1.2 Å towards it.", "In r²SCAN the lowest state at a charge of −1 came from the proton's own structure, and lies 1.08 eV below the best from the other starting structures. From +1 to that state the H stays bonded to O, and one As–O bond lengthens from 1.80 to 2.61 Å.", "HSE06 often makes so wide a gap too narrow, by a few tenths of an eV or, in the widest, by over 2 eV, so levels may lie further from one edge or both than is given, and one just inside the true gap may be missed."]}, "run_times": {"this_property": ["Our DFT code, r²SCAN single point (18 atoms, 50 k-points): 6 s on 4 vCPUs (Intel Xeon).", "Our DFT code, HSE06 single point with band energies (18 atoms, 36 k-points, bands at 1 k-point): 31 s on 16 vCPUs (Intel Xeon).", "Our DFT code, r²SCAN single point with band energies (18 atoms, 72 k-points, bands at 4 k-points): 9 s on 4 vCPUs (Intel Xeon).", "Our DFT code, r²SCAN DFPT Γ-point phonons, permittivity and Born charges with their ground state (18 atoms, 50 k-points, 72-point k-mesh for the field's response in a reduced basis): 7.9 min on 16 vCPUs (Intel Xeon).", "pydefect, finite-size charge corrections, 16 runs: 2 to 4 s each on 4 vCPUs, summing to 40 s.", "Its runs, timed or not, include those on the perfect crystal, and the semilocal search for the defect's structures."]}}